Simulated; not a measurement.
{"formula": "Sr3Cu2Sn7", "space_group": "Cmmm", "property": "orbital make-up of the electronic states", "method": {"name": "r²SCAN, with Löwdin's projections of the states", "program": "our DFT code", "known_error": "In our tests on 61 crystals, our DFT code and VASP agreed within 0.05 eV on a centre and 1 point on a share nine times in ten, but another choice of orbitals often changes a share by 10 to 60% of itself, and typically moves a centre by 0.1 eV, or by 0.3 for an early metal's d and 0.7 for a metal's p."}, "notes": ["Our DFT code projects the states on free atoms' orbitals, made orthogonal by Löwdin's method, and our own script averages over energy, so counts and shares are approximate.", "A shell's centre is the mean energy of the middle 80% of its filled states, over all its element's atoms, and its marks are the means around their 10% and 90% points. Its count includes its share of the bonds, so a formally empty shell has one too.", "Energies are from the Fermi level, and states are counted down to −12 eV, or −17 for Sn 5s and Sn 5p. A shell may have gaps between its marks, so its centre is a mean and needn't be a level. Weight in a distant band can pull a mark far out, and the centre too.", "Densities of states are of both spins, and are converged to about 5%, except beside narrow peaks and in dips. Those at the Fermi level are averaged over about 0.1 eV, so beside a steep edge they take in its tail.", "The rest of the states lies in shells that aren't named, such as most elements' outer s, or in no orbital, as between the atoms. Most metals' empty p shells aren't projected on, so their neighbours' counts and shares take in part of that weight.", "The empty d shell of Sr is projected on for the shares, and not for the counts.", "The d shell of Sr is wide enough to take in part of the neighbours' states, so its weight at the Fermi level can be too high.", "These states are calculated without spin–orbit coupling, which would split Sn 5p.", "The remaining notes are on the crystal's structure and ground state.", "r²SCAN puts grey tin, the reference for Sn, about 0.1 eV per atom too far below white tin, the metal (against the real difference in Mehl et al., arXiv:2010.07168). So a metal's formation energy can be about 0.1 eV too high for each Sn atom, as our fit to measured intermetallics also finds, with a wide scatter. That changes its energy above the hull only where elemental Sn is a competing phase."], "structure": {"cell": {"a": 4.675, "b": 28.634, "c": 4.762}, "sites": [["Sr", "2a", 0, 0, 0], ["Sr", "4j", 0, 0.317, 0.5], ["Cu", "4i", 0, 0.1308, 0], ["Sn", "2c", 0.5, 0, 0.5], ["Sn", "4i", 0, 0.2207, 0], ["Sn", "4i", 0, 0.4125, 0], ["Sn", "4j", 0, 0.0868, 0.5]], "relaxed_in": "r²SCAN", "starting_structure": "a calculated one from the Alexandria database"}, "values": {"filled_shells": {"Cu 3d": {"electrons_per_atom": 9.7, "centre_eV": -3.45, "lower_mark_eV": -4.0, "upper_mark_eV": -2.6}, "Sn 5s": {"electrons_per_atom": 1.6, "centre_eV": -7.15, "lower_mark_eV": -9.4, "upper_mark_eV": -2.4}, "Sn 5p": {"electrons_per_atom": 3.0, "centre_eV": -2.55, "lower_mark_eV": -6.4, "upper_mark_eV": -0.6}}, "states_at_the_fermi_level_per_eV_per_atom": 0.36, "mean_states_per_eV_per_atom_in_ranges_from_the_fermi_level": {"−1.5 to 0 eV": 0.48, "−0.3 to 0 eV": 0.41, "0 to 0.3 eV": 0.34, "0 to 1.5 eV": 0.37}, "shares_at_the_fermi_level_percent": {"Sn 5p": 59, "Sr 4d": 23, "Sn 5s": 9, "Cu 3d": 5, "the rest": 5}, "states_at_the_fermi_level_per_eV_per_atom_of_its_element": {"Sr 4d": 0.33, "Cu 3d": 0.098, "Sn 5s": 0.058, "Sn 5p": 0.36}}, "ground_state": {"method": "r²SCAN", "program": "our DFT code", "energy_above_hull_meV_per_atom": 46, "magnetic_order": "none"}, "notes_on_the_results": {"notes": ["Within 1.5 eV of the Fermi level the density of states, per eV and atom and averaged over about 0.1 eV, is highest (0.57) at the lower end of that range. Within 1.5 eV of the Fermi level it is lowest (0.24) at +0.40 eV."]}, "run_times": {"this_property": ["Our DFT code, r²SCAN single point with density of states, 2 runs (12 atoms, 8×8×8 k-mesh, 14×14×14 k-mesh for the density of states): 87 to 94 s each on 16 vCPUs (AMD EPYC).", "Of these, the runs added for the analysis of the shells (methods run: r²SCAN) used 25 vCPU-minutes.", "Of these, the runs added for the analysis of the Fermi level (methods run: r²SCAN) used 23 vCPU-minutes.", "A calculation may also rest on runs that weren't added for it."]}}